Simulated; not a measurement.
{"formula": "CrMn2As4", "space_group": "C2/m", "property": "electric field gradients and quadrupole couplings", "method": {"name": "r²SCAN", "program": "dft", "known_error": "In our tests on 74 crystals, none a known magnet or with a U, 83 quadrupole couplings lay typically 10% from the measured ones, but small ones can be far off, and in four salts with nearly degenerate d orbitals Fe's Mössbauer splittings were mostly 1.6 to 3 times too large."}, "notes": ["The gradients are for atoms at rest. Vzz is the tensor's principal value of largest size. A coupling is the size of eQVzz/h, for the isotope's tabulated quadrupole moment Q (Stone, IAEA, INDC(NDS)-0833, 2021). A site's number counts its element's sites in the structure's order.", "The gradients are those of the magnetic state, whose order, uneven filling of the orbitals or slight distortion can give a site a gradient or an asymmetry that the structure's symmetry forbids. Where it makes a site's atoms differ, the largest is given. An NQR line leaves out the hyperfine field of that order, which would split it.", "The remaining notes are on the crystal's structure and ground state.", "r²SCAN puts the magnetic metals Cr, Fe and Co too low in energy beside many of their compounds, so one that has been made can seem unstable, most of all where that element is among its competing phases.", "r²SCAN can give a metal moments that are too large, or that the real one lacks, and can choose the wrong order."], "caution": "Some of these results are doubtful; see the notes after them.", "structure": {"cell": {"a": 12.806, "b": 3.588, "c": 6.308, "beta": 118.91}, "sites": [["Cr", "2a", 0, 0, 0], ["Mn", "4i", 0.26, 0, 0.2708], ["As", "4i", 0.1217, 0, 0.4511], ["As", "4i", 0.3723, 0, 0.0367]], "relaxed_in": "r²SCAN", "starting_structure": "a calculated one from the Alexandria database"}, "values": {"sites": {"Cr": {"Vzz_1e21_V_per_m2": -0.54, "asymmetry": 0.25, "isotope": "53Cr", "quadrupole_coupling_size_MHz": 1.96, "highest_NQR_line_MHz": 0.993}, "Mn": {"Vzz_1e21_V_per_m2": -1.48, "asymmetry": 0.83, "isotope": "55Mn", "quadrupole_coupling_size_MHz": 11.8, "highest_NQR_line_MHz": 3.21}, "As1": {"Vzz_1e21_V_per_m2": -7.27, "asymmetry": 0.95, "Vzz_axis": "towards a neighbouring Cr", "isotope": "75As", "quadrupole_coupling_size_MHz": 54.7, "highest_NQR_line_MHz": 31.2}, "As2": {"Vzz_1e21_V_per_m2": 8.9, "asymmetry": 0.5, "Vzz_axis": "at 78° to its shortest bond (to Mn)", "isotope": "75As", "quadrupole_coupling_size_MHz": 67.0, "highest_NQR_line_MHz": 34.9}}}, "ground_state": {"method": "r²SCAN", "program": "dft", "energy_above_hull_meV_per_atom": 81, "magnetic_order": "ferromagnetic"}, "notes_on_the_results": {"notes": ["By Löwdin's projections, As1's p orbital along the axis of Vzz holds 1.29 electrons, and the two across it 1.21 each on average; As2's p orbital along the axis of Vzz holds 1.18 electrons, and the two across it 1.29 each on average. These counts move charge from anions to cations, so they compare only between sites with like neighbours, and to about 0.03 electron. In our tests an imbalance of under 0.2 electron followed the gradient poorly.", "At Cr and Mn, a coarser mesh of k-points may change the gradient by up to a quarter, or by 0.04 × 10²¹ V/m² where it is small.", "Where the asymmetry is near 1, Vzz's sign and axis say little."]}, "run_times": {"this_property": ["r²SCAN single point with electric field gradients, 2 runs (7 atoms, spin-polarised): 1.7 min (1,500 k-points) and 3.2 min (3,136 k-points) on 16 vCPUs (AMD EPYC).", "r²SCAN single point (7 atoms, 768 k-points, spin-polarised): 71 s on 16 vCPUs (AMD EPYC).", "Together these used 97 vCPU-minutes."]}}